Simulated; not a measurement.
{"formula": "Sc2Ru5InSi2", "space_group": "P4/mbm", "property": "relaxed structure and formation energy", "method": {"name": "r²SCAN", "program": "dft", "known_error": "On alloys and other crystals with few anions or none in our tests, it missed measured formation enthalpies by 0.05 eV per atom and volumes by 1.5% on average. Its competing phases and elements may have used any of our builds. Put on one zero, their energies agreed within 0.13 meV per atom in nine of ten, but about one magnetic run in fifty ended in another state."}, "notes": ["A learned potential took the relaxation's first steps, and DFT finished it. No distortion of lower symmetry was looked for, except any that an order of spins or orbitals brings, so the crystal may be unstable against one.", "The hull is built from a list of measured and predicted phases of these elements, in the same method. Most of those were relaxed by a learned potential and then loosely by DFT, which in a few left the potential's cell as it was.", "In our tests the cohesive energies of 22 transition metals missed by 0.4 eV per atom on average, and a compound carries its elements' errors in proportion.", "The states at the Fermi level are averaged over about 0.1 eV.", "A label such as Ru1 counts that element's sites, in the structure's order.", "Our list of phases has no other structure of this formula, so none was compared."], "values": {"formation_energy_eV_per_atom": -0.634, "energy_above_hull_meV_per_atom": 5, "cohesive_energy_eV_per_atom": 5.76, "band_gap_eV": 0.0, "states_at_fermi_level_per_eV_per_atom": 0.63, "unenhanced_sommerfeld_coefficient_mJ_per_K2_per_mol_of_atoms": 1.49, "density_g_per_cm3": 8.2, "volume_Å3_per_atom": 15.51, "magnetic_order": "none", "dimensions_of_bonding": 3, "is_polar": false, "nearest_neighbours_Å": {"Ru–Si": 2.32, "Ru–In": 2.72, "Sc–Si": 2.78}, "neighbours": {"Sc": "3 Si (1 at 2.78 and 2 at 2.97 Å), 10 Ru (2 at 2.89, 4 at 3.01 and 4 at 3.10 Å) and 2 Sc at 3.23 Å", "Ru1": "4 Si at 2.39 Å, 4 Sc at 2.89 Å and 4 Ru at 2.91 Å", "Ru2": "2 Si at 2.32 Å (88° apart), 2 In at 2.72 Å, 4 Ru (1 at 2.91, 1 at 3.01 and 2 at 3.10 Å) and 4 Sc (2 at 3.01 and 2 at 3.10 Å)", "In": "8 Ru at 2.72 Å [cube]", "Si": "6 Ru (4 at 2.32 and 2 at 2.39 Å) and 3 Sc (1 at 2.78 and 2 at 2.97 Å)"}, "shortest_distances_of_other_pairs_Å": {"In–In": 3.23, "Si–Si": 3.23, "Sc–In": 3.63, "In–Si": 3.86}, "lowest_mixture_of_other_formulas": [{"formula": "Sc2Ru5Si3", "space_group": "P4/mbm", "share_of_atoms": 0.667, "formation_energy_eV_per_atom": -0.788, "structure_is_by_analogy": true}, {"formula": "ScRu2", "space_group": "P6_3/mmc", "share_of_atoms": 0.2, "formation_energy_eV_per_atom": -0.404, "structure_is_from": "the Materials Project"}, {"formula": "RuIn3", "space_group": "P4_2/mnm", "share_of_atoms": 0.133, "formation_energy_eV_per_atom": -0.243, "structure_is_from": "the Materials Project"}], "energy_above_that_mixture_meV_per_atom": 5}, "structure": {"cell": {"a": 9.806, "c": 3.226}, "sites": [["Sc", "4g", 0.1727, 0.6727, 0], ["Ru", "2c", 0, 0.5, 0.5], ["Ru", "8j", 0.0711, 0.212, 0.5], ["In", "2a", 0, 0, 0], ["Si", "4g", 0.3731, 0.8731, 0]], "relaxed_in": "r²SCAN", "before_relaxation": {"source": "a calculated one from the Alexandria database", "space_group": "P4/mbm", "cell": {"a": 9.859, "c": 3.254}, "sites": [["Sc", "4g", 0.1728, 0.6728, 0], ["Ru", "2c", 0, 0.5, 0.5], ["Ru", "8j", 0.0708, 0.212, 0.5], ["In", "2a", 0, 0, 0], ["Si", "4g", 0.3729, 0.8729, 0]]}}, "notes_on_the_results": {"notes": ["The formation energy is relative to hcp Sc (ferromagnetic in r²SCAN, unlike the real metal; the moments lower that metal by about 40 meV per Sc atom), hcp Ru, tetragonal In and diamond Si.", "No lower state came from starting with parallel or opposed spins."]}, "run_times": {"relaxation_and_ground_state": ["The learned potential PET-MAD, first guess at the structure, which DFT may not use (20 atoms): 12 s on 4 vCPUs (Intel Xeon).", "r²SCAN single point, 5 runs (20 atoms): from 10 s (108 k-points, light settings) to 31 s (108 k-points, spin-polarised, light settings) on 4 vCPUs (AMD EPYC), summing to 1.9 min.", "r²SCAN single point, 6 runs: from 9 s (20 atoms, 108 k-points, spin-polarised, light settings) to 22 s (40 atoms, 54 k-points, spin-polarised, light settings) on 16 vCPUs (AMD EPYC), summing to 84 s.", "r²SCAN relaxation, 2 runs (20 atoms): 12 s (126 k-points, 5 steps) and 19 s (288 k-points, 4 steps) on 16 vCPUs (AMD EPYC).", "r²SCAN single point with band energies (20 atoms, 144 k-points, bands at 84 k-points): 15 s on 16 vCPUs (AMD EPYC).", "Together these used 43 vCPU-minutes."]}}